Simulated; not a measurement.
{"formula": "PbBPO5", "space_group": "P3_121", "property": "elastic stiffness", "method": {"name": "r²SCAN, from the stresses under strains of about 1% with the atoms relaxed, at 0 K", "program": "dft", "known_error": "In our tests of r²SCAN on semiconductors and insulators without moments, the bulk modulus was typically 6% from the measured one (167 crystals), and the shear modulus 4%, mostly too high (57)."}, "notes": ["The constants are the independent ones, in Voigt's notation, with x along a and y in the plane of a and b.", "The first three moduli are a polycrystal's, as Hill's means of Reuss's and Voigt's bounds, and they give the sound speeds and the Debye temperature. The hydrostatic bulk modulus is a single crystal's, in the limit of zero pressure. The minimum conductivity is Cahill's estimate of what vibrations alone would carry in the same solid fully disordered, at high temperature, and isn't the crystal's.", "An elastically stable crystal can still have unstable vibrations.", "The values leave out spin–orbit coupling.", "The remaining notes are on the crystal's structure and ground state.", "The gap in r²SCAN is typically 20 to 30% too narrow, by our tests.", "With spin–orbit coupling a gap in r²SCAN is usually too narrow, so it needn't be nearer the real one than the gap without."], "structure": {"cell": {"a": 6.929, "c": 6.875}, "sites": [["Pb", "3a", 0.3897, 0, "1/3"], ["B", "3a", 0.902, 0, "1/3"], ["P", "3b", 0.4009, 0, "5/6"], ["O", "3b", 0.9564, 0, "5/6"], ["O", "6c", 0.1381, 0.5824, 0.3102], ["O", "6c", 0.1473, 0.3328, 0.0396]], "relaxed_in": "r²SCAN", "starting_structure": "a calculated one from the Materials Project"}, "values": {"bulk_modulus_GPa": 102, "shear_modulus_GPa": 49.5, "young_modulus_GPa": 128, "poisson_ratio": 0.29, "elastically_stable": true, "elastic_constants_GPa": {"C11": 166, "C12": 72.1, "C13": 51.2, "C33": 238, "C44": 39.3, "C14": 0.9}, "density_g_per_cm3": 5.73, "hydrostatic_bulk_modulus_GPa": 101, "bulk_modulus_bounds_GPa": [101, 102], "shear_modulus_bounds_GPa": [47.5, 51.6], "universal_anisotropy_index": 0.44, "bulk_over_shear_modulus": 2.05, "young_moduli_along_x_y_z_GPa": [131, 131, 216], "linear_compressibilities_along_x_y_z_per_TPa": [3.63, 3.63, 2.64], "longitudinal_sound_speed_km_per_s": 5.41, "transverse_sound_speed_km_per_s": 2.94, "mean_sound_speed_km_per_s": 3.28, "debye_temperature_K": 428, "minimum_lattice_thermal_conductivity_W_per_m_K": 1.2}, "ground_state": {"method": "r²SCAN", "program": "dft", "energy_above_hull_meV_per_atom": 0, "magnetic_order": "none"}, "run_times": {"this_property": ["r²SCAN relaxation in a fixed cell for the elastic constants, 5 runs (24 atoms, 5×5×5 k-mesh): from 14 s (3 steps) to 55 s (8 steps) on 16 vCPUs (AMD EPYC), summing to 3.6 min."]}}